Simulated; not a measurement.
{"formula": "Ba8Te4Se3S", "space_group": "R-3m", "property": "electric field gradients and quadrupole couplings", "method": {"name": "r²SCAN+rVV10", "program": "dft", "known_error": "In our tests on 74 crystals, 83 quadrupole couplings of various elements lay typically 10% from the measured ones, and within 25% four times in five, though small ones can be far off."}, "notes": ["The gradients are for atoms at rest. Vzz is the tensor's principal value of largest size. A coupling is the size of eQVzz/h, for the isotope's tabulated quadrupole moment Q (Stone, IAEA, INDC(NDS)-0833, 2021). A site's number counts its element's sites in the structure's order.", "Spin–orbit coupling is left out, which can move the gradients at and beside Te. In our tests it moved some heavy elements' by next to nothing, and Bi's in Bi₂Se₃ by over half.", "The remaining notes are on the crystal's structure and ground state.", "The gap in r²SCAN+rVV10 is typically 20 to 30% too narrow, by our tests.", "With spin–orbit coupling a gap in r²SCAN+rVV10 is usually too narrow, so it needn't be nearer the real one than the gap without."], "structure": {"cell": {"a": 9.579, "c": 23.565}, "sites": [["Ba", "6c", 0, 0, 0.245], ["Ba", "18h", 0.1648, 0.8352, 0.5775], ["Te", "3a", 0, 0, 0], ["Te", "9e", 0.5, 0, 0], ["Se", "9d", 0.5, 0, 0.5], ["S", "3b", 0, 0, 0.5]], "relaxed_in": "r²SCAN+rVV10", "starting_structure": "a calculated one from the Alexandria database"}, "values": {"sites": {"Ba1": {"Vzz_1e21_V_per_m2": 0.22, "asymmetry": 0.0, "isotope": "137Ba", "quadrupole_coupling_size_MHz": 1.28, "highest_NQR_line_MHz": 0.639}, "Ba2": {"Vzz_1e21_V_per_m2": 0.56, "asymmetry": 0.1, "isotope": "137Ba", "quadrupole_coupling_size_MHz": 3.21, "highest_NQR_line_MHz": 1.61}, "Te1": {"Vzz_1e21_V_per_m2": 2.5, "asymmetry": 0.0}, "Te2": {"Vzz_1e21_V_per_m2": 2.88, "asymmetry": 0.28}, "Se": {"Vzz_1e21_V_per_m2": -1.45, "asymmetry": 0.37}, "S": {"Vzz_1e21_V_per_m2": -0.57, "asymmetry": 0.0, "Vzz_axis": "along c", "isotope": "33S", "quadrupole_coupling_size_MHz": 0.955, "highest_NQR_line_MHz": 0.477}}}, "ground_state": {"method": "r²SCAN+rVV10", "program": "dft", "energy_above_hull_meV_per_atom": 19, "magnetic_order": "none"}, "notes_on_the_results": {"notes": ["By Löwdin's projections, S's p orbital along the axis of Vzz holds 1.63 electrons, and the two across it 1.62 each on average. These counts move charge from anions to cations, so they compare only between sites with like neighbours, and to about 0.03 electron. In our tests an imbalance of under 0.2 electron followed the gradient poorly."]}, "run_times": {"this_property": ["r²SCAN+rVV10 single point with electric field gradients (16 atoms, 4×4×4 k-mesh): 41 s on 4 vCPUs (AMD EPYC).", "r²SCAN+rVV10 single point (16 atoms, 4×4×4 k-mesh): 58 s on 4 vCPUs (AMD EPYC).", "Together these used 6.6 vCPU-minutes."]}}